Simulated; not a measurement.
{"formula": "YCr3(BO3)4", "space_group": "R32", "property": "Bader charges", "method": {"name": "r²SCAN+U (U = 1 eV on Cr), with Bader's analysis of the density", "program": "our DFT code", "known_error": "In our tests on over 100 crystals, our DFT code's and VASP's mean charges of an element differed by 0.01 e in the median, and by about 0.3 e at most, in perchlorates, where our DFT code's match a calculation with all the electrons."}, "notes": ["Sites are numbered by element in the order of the structure's list, and are given only where an element's atoms differ by 0.05 e or more.", "A Bader charge is not an oxidation state: in a salt it's usually smaller, and in an alloy it also counts how the atoms share the space.", "Our own script averages the atoms' charges, and gives any maximum of the density on a bond between two like atoms of a non-metal or metalloid to those atoms.", "The remaining notes are on the crystal's structure and ground state.", "In our tests on oxides, the gap in r²SCAN with a U missed measured ones by 0.5 eV on average, and was about as often too wide as too narrow.", "r²SCAN+U can choose the wrong magnetic order, or give one to a crystal that really has none."], "values": {"mean_charges_e": {"Y": 2.33, "Cr": 1.96, "B": 2.43, "O": -1.49}, "charges_of_unlike_sites_e": {"O1": -1.47, "O2": -1.46, "O3": -1.52}, "mean_basin_volumes_Å3": {"Y": 12.8, "Cr": 7.7, "B": 1.4, "O": 12.7}}, "structure": {"cell": {"a": 9.474, "c": 7.484}, "sites": [["Y", "3a", 0, 0, 0], ["Cr", "9d", 0.5547, 0, 0], ["B", "3b", 0, 0, 0.5], ["B", "9e", 0.4441, 0, 0.5], ["O", "9e", 0.5897, 0, 0.5], ["O", "9e", 0.8549, 0, 0.5], ["O", "18f", 0.0283, 0.2134, 0.1814]], "relaxed_in": "r²SCAN+U (U = 1 eV on Cr)", "starting_structure": "a guess, made by putting other elements into a known structure and scaling its cell"}, "ground_state": {"method": "r²SCAN+U", "program": "our DFT code", "energy_above_hull_meV_per_atom": 14, "magnetic_order": "ferromagnetic"}, "run_times": {"this_property": ["Our DFT code, r²SCAN+U single point with Bader charges (20 atoms, 256 k-points, spin-polarised): 34 s on 16 vCPUs (AMD EPYC)."]}}